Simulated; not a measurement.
{"formula": "Mn2FeV3(PO4)6", "space_group": "P1", "property": "electric field gradients and quadrupole couplings", "method": {"name": "r²SCAN+U (U = 1.7 eV on Mn, 2.5 eV on Fe and 1 eV on V)", "program": "dft", "known_error": "In our tests on 74 crystals, none a known magnet or with a U, 83 quadrupole couplings lay typically 10% from the measured ones, but small ones can be far off, and in four salts with nearly degenerate d orbitals Fe's Mössbauer splittings were mostly 1.6 to 3 times too large."}, "notes": ["The gradients are for atoms at rest. Vzz is the tensor's principal value of largest size. A coupling is the size of eQVzz/h, for the isotope's tabulated quadrupole moment Q (Stone, IAEA, INDC(NDS)-0833, 2021). A site's number counts its element's sites in the structure's order.", "The gradients are those of the magnetic state, whose order, uneven filling of the orbitals or slight distortion can give a site a gradient or an asymmetry that the structure's symmetry forbids. Where it makes a site's atoms differ, the largest is given. An NQR line leaves out the hyperfine field of that order, which would split it.", "The remaining notes are on the crystal's structure and ground state.", "In our tests on oxides, the gap in r²SCAN with a U missed measured ones by 0.5 eV on average, and was about as often too wide as too narrow.", "r²SCAN+U can choose the wrong magnetic order, or give one to a crystal that really has none.", "With a U, an order of the d orbitals can distort a crystal far more than it really does."], "caution": "Some of these results are doubtful; see the notes after them.", "values": {"sites": {"Mn1": {"Vzz_1e21_V_per_m2": -3.78, "asymmetry": 0.09, "isotope": "55Mn", "quadrupole_coupling_size_MHz": 30.2, "highest_NQR_line_MHz": 9.04}, "Mn2": {"Vzz_1e21_V_per_m2": -3.8, "asymmetry": 0.12, "isotope": "55Mn", "quadrupole_coupling_size_MHz": 30.3, "highest_NQR_line_MHz": 9.06}, "Fe": {"Vzz_1e21_V_per_m2": 1.52, "asymmetry": 0.21}, "V1": {"Vzz_1e21_V_per_m2": -10.6, "asymmetry": 0.12, "Vzz_axis": "at 59° to its shortest bond (to O)", "isotope": "51V", "quadrupole_coupling_size_MHz": 13.3, "highest_NQR_line_MHz": 2.85}, "V2": {"Vzz_1e21_V_per_m2": -10.5, "asymmetry": 0.1, "Vzz_axis": "at 59° to its shortest bond (to O)", "isotope": "51V", "quadrupole_coupling_size_MHz": 13.3, "highest_NQR_line_MHz": 2.84}, "V3": {"Vzz_1e21_V_per_m2": -6.89, "asymmetry": 0.99, "isotope": "51V", "quadrupole_coupling_size_MHz": 8.67, "highest_NQR_line_MHz": 1.66}, "P1": {"Vzz_1e21_V_per_m2": 1.55, "asymmetry": 0.43}, "P2": {"Vzz_1e21_V_per_m2": 1.93, "asymmetry": 0.43}, "P3": {"Vzz_1e21_V_per_m2": 1.85, "asymmetry": 0.75}, "P4": {"Vzz_1e21_V_per_m2": 1.77, "asymmetry": 0.44}, "P5": {"Vzz_1e21_V_per_m2": 1.64, "asymmetry": 0.48}, "P6": {"Vzz_1e21_V_per_m2": 2.01, "asymmetry": 0.4}, "O1": {"Vzz_1e21_V_per_m2": 10.1, "asymmetry": 0.17, "isotope": "17O", "quadrupole_coupling_size_MHz": 6.22, "highest_NQR_line_MHz": 1.86}, "O2": {"Vzz_1e21_V_per_m2": 9.94, "asymmetry": 0.12, "isotope": "17O", "quadrupole_coupling_size_MHz": 6.15, "highest_NQR_line_MHz": 1.84}, "O3": {"Vzz_1e21_V_per_m2": 9.21, "asymmetry": 0.58, "isotope": "17O", "quadrupole_coupling_size_MHz": 5.7, "highest_NQR_line_MHz": 1.62}, "O4": {"Vzz_1e21_V_per_m2": 9.44, "asymmetry": 0.6, "isotope": "17O", "quadrupole_coupling_size_MHz": 5.84, "highest_NQR_line_MHz": 1.65}, "O5": {"Vzz_1e21_V_per_m2": 10.1, "asymmetry": 0.18, "isotope": "17O", "quadrupole_coupling_size_MHz": 6.23, "highest_NQR_line_MHz": 1.86}, "O6": {"Vzz_1e21_V_per_m2": 10.2, "asymmetry": 0.18, "isotope": "17O", "quadrupole_coupling_size_MHz": 6.29, "highest_NQR_line_MHz": 1.87}, "O7": {"Vzz_1e21_V_per_m2": 9.23, "asymmetry": 0.58, "isotope": "17O", "quadrupole_coupling_size_MHz": 5.71, "highest_NQR_line_MHz": 1.62}, "O8": {"Vzz_1e21_V_per_m2": 9.16, "asymmetry": 0.56, "isotope": "17O", "quadrupole_coupling_size_MHz": 5.67, "highest_NQR_line_MHz": 1.61}, "O9": {"Vzz_1e21_V_per_m2": 10.0, "asymmetry": 0.17, "isotope": "17O", "quadrupole_coupling_size_MHz": 6.21, "highest_NQR_line_MHz": 1.85}, "O10": {"Vzz_1e21_V_per_m2": 10.1, "asymmetry": 0.17, "isotope": "17O", "quadrupole_coupling_size_MHz": 6.26, "highest_NQR_line_MHz": 1.87}, "O11": {"Vzz_1e21_V_per_m2": 9.45, "asymmetry": 0.55, "isotope": "17O", "quadrupole_coupling_size_MHz": 5.85, "highest_NQR_line_MHz": 1.67}, "O12": {"Vzz_1e21_V_per_m2": 9.16, "asymmetry": 0.56, "isotope": "17O", "quadrupole_coupling_size_MHz": 5.67, "highest_NQR_line_MHz": 1.61}, "O13": {"Vzz_1e21_V_per_m2": 9.8, "asymmetry": 0.14, "isotope": "17O", "quadrupole_coupling_size_MHz": 6.07, "highest_NQR_line_MHz": 1.81}, "O14": {"Vzz_1e21_V_per_m2": 10.1, "asymmetry": 0.18, "isotope": "17O", "quadrupole_coupling_size_MHz": 6.24, "highest_NQR_line_MHz": 1.86}, "O15": {"Vzz_1e21_V_per_m2": 9.4, "asymmetry": 0.52, "isotope": "17O", "quadrupole_coupling_size_MHz": 5.82, "highest_NQR_line_MHz": 1.66}, "O16": {"Vzz_1e21_V_per_m2": 9.22, "asymmetry": 0.57, "isotope": "17O", "quadrupole_coupling_size_MHz": 5.71, "highest_NQR_line_MHz": 1.62}, "O17": {"Vzz_1e21_V_per_m2": 9.92, "asymmetry": 0.11, "isotope": "17O", "quadrupole_coupling_size_MHz": 6.14, "highest_NQR_line_MHz": 1.84}, "O18": {"Vzz_1e21_V_per_m2": 9.73, "asymmetry": 0.07, "isotope": "17O", "quadrupole_coupling_size_MHz": 6.02, "highest_NQR_line_MHz": 1.81}, "O19": {"Vzz_1e21_V_per_m2": 9.44, "asymmetry": 0.6, "isotope": "17O", "quadrupole_coupling_size_MHz": 5.85, "highest_NQR_line_MHz": 1.65}, "O20": {"Vzz_1e21_V_per_m2": 9.57, "asymmetry": 0.59, "isotope": "17O", "quadrupole_coupling_size_MHz": 5.93, "highest_NQR_line_MHz": 1.68}, "O21": {"Vzz_1e21_V_per_m2": 9.98, "asymmetry": 0.11, "isotope": "17O", "quadrupole_coupling_size_MHz": 6.18, "highest_NQR_line_MHz": 1.85}, "O22": {"Vzz_1e21_V_per_m2": 9.69, "asymmetry": 0.14, "isotope": "17O", "quadrupole_coupling_size_MHz": 6.0, "highest_NQR_line_MHz": 1.79}, "O23": {"Vzz_1e21_V_per_m2": 9.21, "asymmetry": 0.56, "isotope": "17O", "quadrupole_coupling_size_MHz": 5.7, "highest_NQR_line_MHz": 1.62}, "O24": {"Vzz_1e21_V_per_m2": 9.42, "asymmetry": 0.61, "isotope": "17O", "quadrupole_coupling_size_MHz": 5.83, "highest_NQR_line_MHz": 1.65}}}, "structure": {"cell": {"a": 8.498, "b": 8.506, "c": 8.525, "alpha": 60.18, "beta": 60.32, "gamma": 60.31}, "sites": [["Mn", "1a", 0, 0, 0], ["Mn", "1a", 0.499, 0.5, 0.4973], ["Fe", "1a", 0.8542, 0.8554, 0.8543], ["V", "1a", 0.1432, 0.1444, 0.1434], ["V", "1a", 0.3549, 0.3563, 0.3548], ["V", "1a", 0.6426, 0.641, 0.6405], ["P", "1a", 0.0424, 0.4576, 0.7489], ["P", "1a", 0.2486, 0.9607, 0.5402], ["P", "1a", 0.4563, 0.7508, 0.0418], ["P", "1a", 0.5401, 0.2497, 0.9601], ["P", "1a", 0.749, 0.0424, 0.4564], ["P", "1a", 0.9593, 0.5406, 0.2475], ["O", "1a", 0.0054, 0.3817, 0.1786], ["O", "1a", 0.0131, 0.6183, 0.801], ["O", "1a", 0.0643, 0.262, 0.9149], ["O", "1a", 0.0865, 0.9522, 0.7325], ["O", "1a", 0.1171, 0.4934, 0.3189], ["O", "1a", 0.1806, 0.0066, 0.3809], ["O", "1a", 0.2379, 0.4334, 0.5836], ["O", "1a", 0.2601, 0.9164, 0.0677], ["O", "1a", 0.3197, 0.1186, 0.4934], ["O", "1a", 0.381, 0.1821, 0.0038], ["O", "1a", 0.4115, 0.7669, 0.5494], ["O", "1a", 0.4314, 0.5845, 0.2378], ["O", "1a", 0.4872, 0.7014, 0.8798], ["O", "1a", 0.4935, 0.3202, 0.1176], ["O", "1a", 0.5505, 0.4127, 0.766], ["O", "1a", 0.5836, 0.2385, 0.4323], ["O", "1a", 0.6171, 0.8022, 0.0145], ["O", "1a", 0.6974, 0.8807, 0.4864], ["O", "1a", 0.7332, 0.0876, 0.951], ["O", "1a", 0.7656, 0.5494, 0.4087], ["O", "1a", 0.8013, 0.0123, 0.6174], ["O", "1a", 0.8812, 0.4904, 0.6945], ["O", "1a", 0.9149, 0.0664, 0.2612], ["O", "1a", 0.9521, 0.7335, 0.0851]], "relaxed_in": "r²SCAN+U (U = 1.7 eV on Mn, 2.5 eV on Fe and 1 eV on V)", "starting_structure": "a calculated one from the Materials Project"}, "ground_state": {"method": "r²SCAN+U", "program": "dft", "energy_above_hull_meV_per_atom": 0, "magnetic_order": "antiferromagnetic", "kind_of_order_is_decided_in_this_method": false}, "notes_on_the_results": {"notes": ["By Löwdin's projections, V1's d orbitals hold 3.07 electrons, and dxy + dx²−y² − (dxz + dyz)/2 − dz² is −0.61, with z along the axis of Vzz; V2's d orbitals hold 3.07 electrons, and dxy + dx²−y² − (dxz + dyz)/2 − dz² is −0.62, with z along the axis of Vzz; V3's d orbitals hold 3.15 electrons, and dxy + dx²−y² − (dxz + dyz)/2 − dz² is −0.51, with z along the axis of Vzz. These counts move charge from anions to cations, so they compare only between sites with like neighbours, and to about 0.03 electron. A positive imbalance makes Vzz more positive, but uneven p orbitals, which aren't counted, often outweigh it.", "Where the asymmetry is near 1, Vzz's sign and axis say little.", "The remaining notes are on the crystal's structure and ground state.", "The crystal's structure is within 0.1 Å of space group R3.", "The crystal's relaxation began in space group R3 with 36 atoms in the primitive cell, and didn't keep that symmetry.", "The magnetic order is undecided, since the lowest states are too close to rank with confidence.", "The electrons with a U may settle in several states, and this is the lowest that a search found in this cell."]}, "run_times": {"this_property": ["r²SCAN+U single point with electric field gradients (72 atoms, 96 k-points, spin-polarised): 6.7 min on 32 vCPUs (AMD EPYC).", "r²SCAN+U single point (72 atoms, 96 k-points, spin-polarised): 7.1 min on 32 vCPUs (AMD EPYC).", "Together these used 7.4 vCPU-hours."]}}